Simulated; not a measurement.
{"formula": "Li3ReH8", "space_group": "I-42m", "property": "band gap", "method": {"name": "HSE06, without phonons or spin–orbit coupling, but for the values that name the coupling", "program": "dft", "known_error": "In our tests on 150 semiconductors to which it gave 1 to 4 eV, HSE06 missed the measured gap by 0.3 eV on average, and was up to about 1 eV too narrow in ionic ones."}, "notes": ["The change that spin–orbit coupling makes to the gap is from HSE06 made self-consistent with it.", "Coordinates of k are in the reciprocal axes of the conventional cell.", "The remaining notes are on the crystal's structure and ground state.", "The crystal lies 19 meV per atom above another structure of this formula, one built by analogy with a form of Na₃ReH₈, in space group Cm."], "values": {"band_gap_eV": 3.94, "gap_type": "direct", "valence_top_at": "zone-boundary point k = (0.5, 0.5, 0.5)", "conduction_bottom_at": "zone-boundary point k = (0.5, 0.5, 0.5)", "least_direct_gap_eV": 3.94, "band_gap_with_spin_orbit_eV": 3.92, "least_direct_gap_with_spin_orbit_eV": 3.92}, "structure": {"cell": {"a": 4.965, "c": 7.432}, "sites": [["Li", "2a", 0, 0, 0], ["Li", "4d", 0, 0.5, 0.25], ["Re", "2b", 0, 0, 0.5], ["H", "8i", 0.1379, 0.1379, 0.3141], ["H", "8i", 0.2339, 0.2339, 0.5632]], "relaxed_in": "r²SCAN", "starting_structure": "a calculated one from the Alexandria database"}, "ground_state": {"method": "r²SCAN", "program": "dft", "energy_above_hull_meV_per_atom": 19, "band_gap_eV": 3.15, "band_gap_with_spin_orbit_eV": 3.14, "magnetic_order": "none"}, "run_times": {"this_property": ["HSE06 single point with band energies, 2 runs (12 atoms, 75 k-points): 5 s (bands at 6 k-points) and 6 s (bands at 1 k-point) on 16 vCPUs.", "HSE06+SOC single point with band energies (12 atoms, 75 k-points, bands at 1 k-point): 13 s on 16 vCPUs (AMD EPYC).", "Together these used 6.4 vCPU-minutes."]}}